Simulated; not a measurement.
{"formula": "SrPt2Si", "space_group": "P6_222", "property": "electron–phonon coupling and superconductivity", "method": {"name": "Harmonic phonons and their coupling to the electrons by linear response in r²SCAN, without spin–orbit coupling, and then the isotropic Eliashberg equations, with an assumed μ* of 0.13, the conventional value (arXiv:cond-mat/9604124), which we take at the phonons' root mean square energy", "program": "dft", "known_error": "In our tests on 39 superconductors it gave 0.3 to 5.5 times the measured transition temperature, and typically 1.3 times, on 20 its λ was typically 1.5 times the value inferred from experiment, and a few metals that hardly superconduct, or don't, got transitions of up to 12 K."}, "notes": ["The mesh of phonons stands for a supercell 12 Å wide. The electrons' smearing of 0.4 eV, with which the phonons were calculated, can hide a weak charge-density wave. For the sums over the Fermi surface, the phonons and their coupling were interpolated onto a much denser mesh.", "Spin–orbit coupling is left out, which may matter with Pt.", "Our own script gets the gap at 0 K, which is Δ and not 2Δ, from the isotropic transition by Mitrović's fit, the coherence length from that gap, and the penetration depth from λ and the plasma energy, as means over directions for a crystal without defects."], "caution": "Some of these results are doubtful; see the notes after them.", "values": {"electron_phonon_coupling_lambda": 0.44, "lambda_by_the_element_that_moves": {"Sr": 0.08, "Pt": 0.27, "Si": 0.09}, "three_lowest_branches_share_of_lambda_percent": 21, "most_strongly_coupled_share_of_the_zone_that_gives_half_of_lambda_percent": 45, "superconducting_temperature_K": 0.39, "superconducting_temperature_at_other_mu_star_K": {"0.10": 0.79, "0.16": 0.17}, "superconducting_temperature_anisotropic_K": 0.45, "superconducting_temperature_by_mcmillans_formula_K": 0.49, "superconducting_temperature_by_allen_and_dynes_formula_K": 0.5, "superconducting_gap_meV": 0.059, "london_penetration_depth_nm": 85, "coherence_length_nm": 930, "sommerfeld_coefficient_with_phonon_enhancement_mJ_per_K2_per_mol_of_formula_units": 5.6, "states_of_both_spins_at_fermi_level_per_eV_per_atom": 0.41, "plasma_energy_eV": 2.8, "root_mean_square_fermi_speed_1e6_m_per_s": 0.38, "coupling_weighted_logarithmic_mean_phonon_energy_meV": 12, "coupling_weighted_root_mean_square_phonon_energy_meV": 21, "lambda_times_mean_square_phonon_energy_meV2": 190, "phonon_energy_below_which_half_of_lambda_lies_meV": 11, "highest_phonon_energy_meV": 58}, "structure": {"cell": {"a": 6.158, "c": 7.405}, "sites": [["Sr", "3c", 0.5, 0, 0], ["Pt", "6i", 0.1308, 0.2616, 0], ["Si", "3d", 0.5, 0, 0.5]], "relaxed_in": "r²SCAN", "starting_structure": "a calculated one, made by putting other elements into a structure from the Materials Project or the Crystallography Open Database and relaxing it with the learned potential PET-OMat"}, "ground_state": {"method": "r²SCAN", "program": "dft", "energy_above_hull_meV_per_atom": 0, "magnetic_order": "none"}, "notes_on_the_results": {"notes": ["A separate calculation in PBEsol, with spin–orbit coupling, found an imaginary harmonic phonon, of 1.2i meV. That instability is slight enough to be an error of the meshes or the functional, but it makes these values less sure.", "The density of states is averaged over much less than 0.1 eV, and a mean over that range differs from it.", "The anisotropic transition temperature is from equations that let the gap vary over the Fermi surface, and follow the density of states away from the Fermi level. At a quarter of that temperature, the middle 90% of the states at the Fermi level have gaps of 0.056 to 0.084 meV, a spread of 43% of their mean. With a transition under 1 K, that spread is unsure, and isn't among the values.", "With an eighth of the points on the mesh for the Fermi surface, λ comes out 1% lower, and the transition within 0.1 K. The full mesh's density of states is within 3% of the converged one. The phonons' own mesh wasn't refined."]}, "run_times": {"this_property": ["r²SCAN single point, 2 runs (12 atoms): 11 s (48 k-points) and 34 s (448 k-points) on 4 vCPUs (Intel Xeon).", "r²SCAN relaxation (12 atoms, 180 k-points, 3 steps): 6 s on 16 vCPUs (Intel Xeon).", "r²SCAN DFPT electron–phonon coupling with its ground state, Boltzmann resistivity and Eliashberg equations (12 atoms, 6×6×6 k-mesh, 2×2×2 q-mesh, 14×14×14 fine k- and q-mesh): 13 min on 60 vCPUs (AMD EPYC).", "Together these used 13 vCPU-hours."]}}